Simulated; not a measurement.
{"formula": "BaTiO3", "space_group": "Pm-3m", "property": "electronic permittivity and Born charges", "method": {"name": "HSE06 perturbation theory, with the ions held, on the structure from r²SCAN", "program": "dft", "known_error": "In our tests of HSE06 on 19 crystals without moments, the electronic permittivity was typically 2% from the measured one, and at worst 35% too low."}, "notes": ["The indices and the reflectance, at normal incidence, hold well below the gap and above the vibrations, and the polarisability is by Clausius and Mossotti's relation.", "Tensors have x along a and y in the plane of a and b, and a Born tensor is that of the atom at its site's listed position, with a row for each direction of the field.", "The remaining notes are on the crystal's structure and ground state.", "A measured crystal that otherwise matches it is reported with a distortion to a lower symmetry, which the calculated one lacks.", "The crystal lies 9 meV per atom above another structure of this formula, a measured one (COD 9016624) in space group R3m.", "A real form can lie above another if it is made at high pressure or temperature. DFT can also misrank two forms, as r²SCAN puts rutile above anatase, and hcp Co above bcc.", "The gap in r²SCAN is typically 20 to 30% too narrow, by our tests."], "caution": "Some of these results are doubtful; see the notes after them.", "values": {"electronic_permittivity": 5.44, "refractive_index": 2.33, "principal_refractive_indices": [2.332, 2.332, 2.332], "birefringence": 0.0, "reflectance_below_the_gap": 0.16, "electronic_polarisability_Å3_per_formula_unit": 9.08, "electronic_permittivity_tensor": [[5.44, 0, 0], [0, 5.44, 0], [0, 0, 5.44]], "born_charges_e": [{"site": "Ba", "mean": 2.74}, {"site": "Ti", "mean": 6.96}, {"site": "O", "mean": -3.23, "tensor": [[-5.54, 0, 0], [0, -2.08, 0], [0, 0, -2.08]]}]}, "measured": ["Measured on BaTiO3 (P4mm): electronic permittivity 5.8 (square of refractive index).", "Measured on BaTiO3 (P4mm): electronic permittivity 5.76 (square of refractive index).", "Measured on BaTiO3 (P4mm): electronic permittivity 5.4.", "Measured: refractive index 2.4 (cubic perovskite, single crystal, paraelectric phase).", "Measured: refractive index 2.43 (cubic perovskite, visible light, above 120 C).", "Measured on BaTiO3 (P4mm): size of the birefringence 0.056 (single crystal, at 546 nm, 298 K).", "Measured on BaTiO3 (P4mm): size of the birefringence 0.064 (single crystal, at 600 nm)."], "structure": {"cell": {"a": 3.994}, "sites": [["Ba", "1a", 0, 0, 0], ["Ti", "1b", 0.5, 0.5, 0.5], ["O", "3c", 0, 0.5, 0.5]], "relaxed_in": "r²SCAN", "starting_structure": "a calculated one from the Materials Project"}, "ground_state": {"method": "r²SCAN", "program": "dft", "energy_above_hull_meV_per_atom": 9, "magnetic_order": "none"}, "notes_on_the_results": {"notes": ["The structure's stability wasn't tested in HSE06. In r²SCAN a vibration at Γ is imaginary, at 226i cm⁻¹."]}, "run_times": {"this_property": ["HSE06 single point (5 atoms, 5×5×5 k-mesh): 11 s on 16 vCPUs (AMD EPYC).", "HSE06 DFPT permittivity and Born charges with their ground state (5 atoms, 5×5×5 k-mesh, 6×6×6 k-mesh for the field's response in a reduced basis, 3×3×3 k-mesh for the exact exchange in that response): 81 s on 16 vCPUs (AMD EPYC).", "Together these used 25 vCPU-minutes."]}}